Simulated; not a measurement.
{"formula": "Ca2La4Sb3N2", "space_group": "I4/mmm", "property": "relaxed structure and formation energy", "method": {"name": "r²SCAN+rVV10", "program": "dft"}, "notes": ["A learned potential took the relaxation's first steps, and DFT finished it. No distortion of lower symmetry was looked for, except any that an order of spins or orbitals brings, so the crystal may be unstable against one.", "The values with spin–orbit coupling rest on a further run, with no atom moved. All the others leave it out.", "The hull is built from a list of measured and predicted phases of these elements, in the same method. Most of those were relaxed by a learned potential and then loosely by DFT, which in a few left the potential's cell as it was.", "The states at the Fermi level are averaged over about 0.1 eV.", "A label such as Sb1 counts that element's sites, in the structure's order.", "The formation energy is relative to fcc Ca, double hcp La, rhombohedral Sb and N₂ molecules.", "Our list of phases has no other structure of this formula, so none was compared."], "values": {"formation_energy_eV_per_atom": -1.39, "energy_above_hull_meV_per_atom": 93, "cohesive_energy_eV_per_atom": 4.96, "band_gap_eV": 0.0, "states_at_fermi_level_per_eV_per_atom": 0.28, "unenhanced_sommerfeld_coefficient_mJ_per_K2_per_mol_of_atoms": 0.65, "density_g_per_cm3": 5.48, "volume_Å3_per_atom": 28.35, "magnetic_order": "none", "formation_energy_with_spin_orbit_eV_per_atom": -1.391, "band_gap_with_spin_orbit_eV": 0.0, "states_at_fermi_level_with_spin_orbit_per_eV_per_atom": 0.28, "dimensions_of_bonding": 3, "is_polar": false, "nearest_neighbours_Å": {"Ca–N": 2.38, "La–N": 2.5, "Ca–Sb": 3.18, "La–Sb": 3.35}, "neighbours": {"Ca": "1 N at 2.38 Å, 5 Sb (1 at 3.18 and 4 at 3.51 Å) and 4 La at 3.72 Å", "La": "2 N at 2.50 Å (161° apart), 4 Sb (2 at 3.35 and 2 at 3.40 Å), 4 La at 3.48 Å and 2 Ca at 3.72 Å", "Sb1": "8 La at 3.35 Å [distorted cube]", "Sb2": "5 Ca (1 at 3.18 and 4 at 3.51 Å) and 4 La at 3.40 Å", "N": "1 Ca at 2.38 Å and 4 La at 2.50 Å [NCaLa₄ square pyramid]"}, "lowest_mixture_of_other_formulas": [{"formula": "Ca2La2Sb2N", "space_group": "I4/mmm", "share_of_atoms": 0.636, "formation_energy_eV_per_atom": -1.411, "structure_is_from": "Alexandria"}, {"formula": "La2SbN", "space_group": "P4/nmm", "share_of_atoms": 0.364, "formation_energy_eV_per_atom": -1.608, "structure_is_by_analogy": true}], "energy_above_that_mixture_meV_per_atom": 93}, "structure": {"cell": {"a": 4.928, "c": 25.684}, "sites": [["Ca", "4e", 0, 0, 0.3031], ["La", "8g", 0, 0.5, 0.0882], ["Sb", "2a", 0, 0, 0], ["Sb", "4e", 0, 0, 0.1793], ["N", "4e", 0, 0, 0.3956]], "relaxed_in": "r²SCAN+rVV10", "before_relaxation": {"source": "a calculated one from the Alexandria database", "space_group": "I4/mmm", "cell": {"a": 4.956, "c": 25.822}, "sites": [["Ca", "4e", 0, 0, 0.3035], ["La", "8g", 0, 0.5, 0.0883], ["Sb", "2a", 0, 0, 0], ["Sb", "4e", 0, 0, 0.179], ["N", "4e", 0, 0, 0.3959]]}}, "notes_on_the_results": {"notes": ["No lower state came from starting with parallel spins."], "on_the_method": {"known_error": "On compounds with a large volume per atom in our tests, it missed measured formation enthalpies by 0.06 eV per atom and volumes by 1.7% on average. Its competing phases and elements may have used any of our builds. Put on one zero, their energies agreed within 0.13 meV per atom in nine of ten, but about one magnetic run in fifty ended in another state."}}, "run_times": {"relaxation_and_ground_state": ["The learned potential PET-MAD, first guess at the structure, which DFT may not use (11 atoms): 13 s on 4 vCPUs (Intel Xeon).", "r²SCAN+rVV10 single point, 5 runs (11 atoms): from 15 s (100 k-points, light settings) to 34 s (288 k-points) on 4 vCPUs (AMD EPYC), summing to 1.9 min.", "r²SCAN+rVV10 relaxation (11 atoms, 128 k-points, 5 steps): 16 s on 16 vCPUs (AMD EPYC).", "r²SCAN+rVV10 single point with band energies (11 atoms, 144 k-points, bands at 91 k-points): 17 s on 16 vCPUs (AMD EPYC).", "r²SCAN+rVV10 single point with density of states (11 atoms, 72 k-points, 576-point k-mesh for the density of states): 11 s on 16 vCPUs (AMD EPYC).", "r²SCAN+rVV10+SOC single point with density of states (11 atoms, 72 k-points, 576-point k-mesh for the density of states): 30 s on 16 vCPUs (AMD EPYC).", "Together these used 28 vCPU-minutes."]}}